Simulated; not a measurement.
{"property": "local vibrational modes of a defect", "host": "germanium", "formula": "Ge", "defect": "Al on a site of Ge paired with an interstitial Li", "symbol": "Al_Ge–Li_i", "charge": "0", "space_group_of_the_host": "Fd-3m", "series": ["Local modes of Al on a site of Ge paired with another defect, in germanium", "Local modes of Al_Ge–Li_i in germanium, by charge", "Local modes of Al_Ge–Li_i(0) across hosts"], "method": "Every value is calculated by DFT, and not measured, in the plane-wave PAW program VASP 6.6.1, and is in the meta-GGA r²SCAN unless it's under another method's name. The cell has 64 sites, on the measured lattice (at 298 K, doi:10.1107/S0021889875010965), with a shifted 2×2×2 k-mesh, a cutoff of 500 eV and the PAW files Al, Ge_d and Li_sv_GW. Each run began with a rough one in PBEsol. The form and spin that it starts from were the lowest at this charge in HSE06, in a search of many sites, shapes and spins in our DFT code, on an earlier build, in which this charge is stable for some Fermi levels. That leaves out states whose carrier spreads into the host's bands. Such a search misses a lower form in about 4% of cases. r²SCAN relaxed that start, and moved each light atom (Li#2 and Al#1) by ±0.02 Å along three axes. The other force constants began as the perfect supercell's in r²SCAN, with guessed springs for new bonds. Those that a local mode needs were then calculated, by further moves along it, until at least 95% of it lay along calculated moves. That analysis is by our own code. To compare methods, r²SCAN, the screened hybrid HSE06 and the GGAs PBEsol and RPBE were each set to relax the defect in a cell of 64 sites with one k-point, and to move it there along the highest of those modes, up to three (only the highest of a degenerate set), allowing for a small change in their shape. All keep that one lattice. Each method's own would change its values. There is no dispersion term, spin–orbit coupling, temperature or zero-point expansion of the lattice.", "lab_check": "For modes of heavier atoms, r²SCAN passed a check against 45 measured lines in semiconductors, with none in an oxide. It found no mode for one. Its harmonic values of the rest were 2.0% off on average and 9% at worst, and its changes between defects in one host were 8% off, with the right sign in 269 of the 270 that were over 3%. HSE06 was about 2% off, and PBEsol and RPBE 3 to 4% too low. Over both H and heavier atoms, 45 isotope shifts were 4.6% off. Most of the measured lines were read in abstracts, reviews and tables, and no mode in a gap of the host's bands was among them.", "known_error": "No larger cell was tried in this host. In silicon, a cell of this size with this k-mesh mostly gave wavenumbers up to 3% lower than one of 216 sites, and another structure for H beside Pt or Ag. Harder PAW files at 950 eV changed 115 defects' modes by 0.5% on average and 7% at most. Moving every atom changed three defects' by at most 0.2%. A mode near a band's edge can count as local in one cell and not in another, and one can be missed if it's weakly localised, above all in a gap, or if it lies mostly on a displaced neighbour. Under 1,000 cm⁻¹ HSE06's values, which come from its forces, are now and then rough. ", "definitions": "A local mode here lies outside the perfect crystal's phonon bands (over 1% above their top, or in a gap and 2.5% clear of them), and has at least 30% of its kinetic energy on the light atoms and their neighbours. The defect's other atoms may have modes of their own, which are given apart, and only where they were calculated and lie over 2% above the bands. The point group is that of the atoms within about 3 Å of the defect, to 0.05 Å. Modes that it makes degenerate are given as one, at their mean, since the cell's shape and its k-points can split them, and can lower the point group too. Wavenumbers are harmonic unless they're called anharmonic, and are for each element's commonest isotope. Whether a mode shows in infrared absorption or Raman scattering isn't calculated. A light atom's force constants and own wavenumbers are with every other atom held, along its three principal axes, and aren't lines of a spectrum. Its quartiles are those of the wavenumbers among which its kinetic energy along that axis is shared once all atoms move. Inside the host's bands these are rough, since they rest mostly on the perfect crystal's force constants, and are no sharp lines. A small v is a vacancy.", "structure_in_r²SCAN": {"shape": "One Al lies on a 4-fold site of Ge, with 4 Ge at 2.40 to 2.48 Å and 1 Li at 2.55 Å. One Li lies between the sites, with 1 Al at 2.55 Å and 9 Ge at 2.55 to 2.87 Å. Those two atoms are 2.55 Å apart.", "point_group": "C3v", "atoms_Å": {"Al#1": "0.000 0.000 0.000", "Li#2": "-1.470 -1.470 -1.469", "Ge#3": "1.386 1.387 1.388", "Ge#4": "1.328 -1.484 -1.482", "Ge#5": "-1.483 1.328 -1.482", "Ge#6": "-1.483 -1.483 1.329", "Ge#7": "-0.017 -2.953 -2.952", "Ge#8": "-2.953 -0.017 -2.952", "Ge#9": "-2.953 -2.953 -0.015", "Ge#10": "-4.336 -1.494 -1.492", "Ge#11": "-1.493 -1.494 -4.336", "Ge#12": "-1.494 -4.337 -1.492"}, "largest_force_left_eV/Å": 0.005}, "electrons_in_r²SCAN": {"net_spin_μB": 0, "least_gap_within_one_spin_at_the_k_point_eV": 0.91, "energies_of_other_net_spins_above_it_unrelaxed_with_64_sites_and_one_k_point_eV": {"2 μB": 0.82}}, "top_of_the_host's_phonon_bands_in_r²SCAN": "297 cm⁻¹, from the force constants of a perfect cell of 216 sites.", "local_modes": [{"r²SCAN_wavenumber_cm⁻¹": 451, "degeneracy": 1, "lies": "52% above the host's phonon bands", "motion": "It's shared by Al#1 and Li#2.", "shares_of_its_kinetic_energy": {"Al#1": 0.66, "Li#2": 0.24, "Ge#3": 0.07}, "moves_for_a_longest_of_1": {"Al#1": "0.48 0.48 0.48", "Li#2": "-0.59 -0.57 -0.57", "Ge#3": "-0.10 -0.10 -0.10", "Ge#4": "0.02 -0.04 -0.04", "Ge#5": "-0.04 0.02 -0.04", "Ge#6": "-0.04 -0.04 0.02"}, "changes_of_bonds_with_those_moves": {"Al#1–Li#2": 1.83, "Li#2–Ge#9": -0.36, "Li#2–Ge#8": -0.36, "Li#2–Ge#7": -0.35, "Li#2–Ge#6": 0.59, "Li#2–Ge#4": 0.6, "Li#2–Ge#5": 0.59, "Li#2–Ge#10": -0.61, "Li#2–Ge#12": -0.59, "Li#2–Ge#11": -0.59, "Al#1–Ge#3": -1.0, "Al#1–Ge#5": 0.37, "Al#1–Ge#4": 0.37, "Al#1–Ge#6": 0.37}, "direction_of_Al#1's_move": "0° from a ⟨111⟩ direction", "isotopes_in_r²SCAN": [{"change": "⁶Li in place of ⁷Li at Li#2", "wavenumber_cm⁻¹": 461, "shift_cm⁻¹": 10.3}], "by_method_with_64_sites_and_one_k_point_cm⁻¹": {"r²SCAN": 460, "HSE06": 454, "PBEsol": 440, "RPBE": 452}, "methods'_range_as_%_of_their_mean": 4.4}, {"r²SCAN_wavenumber_cm⁻¹": 368, "degeneracy": 2, "split_in_this_cell_into_cm⁻¹": [369, 367], "lies": "24% above the host's phonon bands", "shares_of_its_kinetic_energy": {"Li#2": 0.72, "Al#1": 0.08, "Ge#8": 0.04, "Ge#9": 0.04, "Ge#7": 0.04}, "isotopes_in_r²SCAN": [{"change": "⁶Li in place of ⁷Li at Li#2", "wavenumber_cm⁻¹": 391, "shift_cm⁻¹": 22.7}], "by_method_with_64_sites_and_one_k_point_cm⁻¹": {"r²SCAN": 376, "HSE06": 362, "PBEsol": 353, "RPBE": 365}, "methods'_range_as_%_of_their_mean": 6.2}, {"r²SCAN_wavenumber_cm⁻¹": 338, "degeneracy": 2, "split_in_this_cell_into_cm⁻¹": [339, 338], "lies": "14% above the host's phonon bands", "shares_of_its_kinetic_energy": {"Al#1": 0.61, "Ge#4": 0.08, "Ge#5": 0.08, "Ge#6": 0.08, "Li#2": 0.05, "Ge#9": 0.02, "Ge#8": 0.02}, "isotopes_in_r²SCAN": [{"change": "⁶Li in place of ⁷Li at Li#2", "wavenumber_cm⁻¹": 339, "shift_cm⁻¹": 0.8}], "by_method_with_64_sites_and_one_k_point_cm⁻¹": {"r²SCAN": 356, "HSE06": 345, "PBEsol": 334, "RPBE": 345}, "methods'_range_as_%_of_their_mean": 6.4}, {"r²SCAN_wavenumber_cm⁻¹": 334, "degeneracy": 1, "lies": "12% above the host's phonon bands", "motion": "It's shared by Al#1 and Li#2.", "shares_of_its_kinetic_energy": {"Li#2": 0.58, "Al#1": 0.14, "Ge#3": 0.11, "Ge#7": 0.04, "Ge#8": 0.03, "Ge#9": 0.03}, "moves_for_a_longest_of_1": {"Al#1": "-0.16 -0.14 -0.13", "Li#2": "-0.55 -0.58 -0.60", "Ge#3": "0.08 0.08 0.08", "Ge#7": "-0.06 0.03 0.03", "Ge#8": "0.03 -0.06 0.03", "Ge#9": "0.02 0.02 -0.06"}, "changes_of_bonds_with_those_moves": {"Al#1–Li#2": 0.75, "Li#2–Ge#9": -0.38, "Li#2–Ge#8": -0.4, "Li#2–Ge#7": -0.45, "Li#2–Ge#6": 0.61, "Li#2–Ge#4": 0.56, "Li#2–Ge#5": 0.59, "Li#2–Ge#10": -0.59, "Li#2–Ge#12": -0.63, "Li#2–Ge#11": -0.64, "Al#1–Ge#3": 0.39, "Al#1–Ge#6": -0.12}, "direction_of_Li#2's_move": "2° from a ⟨111⟩ direction", "isotopes_in_r²SCAN": [{"change": "⁶Li in place of ⁷Li at Li#2", "wavenumber_cm⁻¹": 349, "shift_cm⁻¹": 14.9}]}], "light_atoms_in_r²SCAN": [{"atom": "Li#2", "neighbours_Å": {"Al#1": 2.546, "Ge#9": 2.552, "Ge#8": 2.552, "Ge#7": 2.552, "Ge#6": 2.797, "Ge#4": 2.798, "Ge#5": 2.798, "Ge#10": 2.866, "Ge#12": 2.867, "Ge#11": 2.867}, "principal_axes": [{"axis": "-0.66 -0.54 -0.52", "force_constant_eV/Å²": 3.22, "own_wavenumber_cm⁻¹": 353, "quartiles_cm⁻¹": [330, 330, 370]}, {"axis": "-0.74 0.36 0.56", "force_constant_eV/Å²": 3.04, "own_wavenumber_cm⁻¹": 343, "quartiles_cm⁻¹": [340, 370, 370]}, {"axis": "0.12 -0.76 0.64", "force_constant_eV/Å²": 3.0, "own_wavenumber_cm⁻¹": 341, "quartiles_cm⁻¹": [340, 370, 370]}]}, {"atom": "Al#1", "neighbours_Å": {"Ge#3": 2.402, "Ge#5": 2.482, "Ge#4": 2.482, "Ge#6": 2.483, "Li#2": 2.546}, "principal_axes": [{"axis": "-0.58 -0.58 -0.58", "force_constant_eV/Å²": 15.3, "own_wavenumber_cm⁻¹": 392, "quartiles_cm⁻¹": [330, 450, 450]}, {"axis": "-0.70 0.71 -0.01", "force_constant_eV/Å²": 8.93, "own_wavenumber_cm⁻¹": 300, "quartiles_cm⁻¹": [250, 340, 340]}, {"axis": "-0.41 -0.40 0.82", "force_constant_eV/Å²": 8.91, "own_wavenumber_cm⁻¹": 300, "quartiles_cm⁻¹": [250, 340, 340]}]}], "bonds_by_method_with_64_sites_and_one_k_point_Å": {"Li#2–Al#1": {"r²SCAN": 2.546, "HSE06": 2.538, "PBEsol": 2.555, "RPBE": 2.549}, "mean from Al#1 to Ge#3, Ge#5, Ge#4 and Ge#6": {"r²SCAN": 2.462, "HSE06": 2.465, "PBEsol": 2.464, "RPBE": 2.455}}, "host_crystal": {"primitive_cell_Å": ["0.0000 2.8289 -2.8289", "-2.8285 -2.8288 0.0000", "0.0000 2.8289 2.8289"], "supercell_matrices": {"64 sites": [[2, 4, 2], [2, 0, 2], [2, 0, -2]]}}, "run_times": ["r²SCAN relaxation, force constants and local modes, in VASP, in the small cell, on a 2×2×2 k-mesh (65 atoms): 6,845 s on 32 vCPUs (Intel Xeon).", "r²SCAN relaxation and displacements, in VASP, in the small cell (65 atoms): 2,025 s on 16 vCPUs (AMD EPYC).", "HSE06 relaxation and displacements, in VASP, in the small cell (65 atoms): 12,566 s on 32 vCPUs (Intel Xeon).", "PBEsol relaxation and displacements, in VASP, in the small cell (65 atoms): 1,149 s on 16 vCPUs (AMD EPYC).", "RPBE relaxation and displacements, in VASP, in the small cell (65 atoms): 722 s on 16 vCPUs (Intel Xeon).", "r²SCAN single point at another spin, in VASP, in the small cell (65 atoms): 225 s on 32 vCPUs (Intel Xeon)."]}